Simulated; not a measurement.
{"material": "amorphous Mg₀.₇Si₀.₃O₁.₃ on GaN", "family": "amorphous insulators on GaN and silicon carbide", "design": {"channel": "GaN", "host": "Mg", "guest": "Si", "share": 0.3, "nitrogen": 0}, "what": "one periodic stack of amorphous Mg₀.₇Si₀.₃O₁.₃ and GaN(0001), with two interfaces", "formula": "Ga120Mg40H18N120O83Si17", "method": "Quenched from the melt with the learned potential PET-MAD, and partly relaxed in r²SCAN with the channel's inner planes held. The barriers use this stack's line-up, HSE06 edges for the channel, and dielectric-dependent PBE0 edges for the vibrating glass. The channel is two mirrored halves, whose backs are capped with hydrogen and face each other across a gap.", "check_against_measurements": {"summary": "Barriers for holes were compared with 18 photoemission values from three groups, mostly of simple oxides on GaN. A change of insulator within one group's values was 0.63 eV off, against 1.03 eV for predicting no change, but among the metal oxides alone it was hardly better than predicting no change. Barriers for electrons failed the same check (1.6 eV off, no better than no change), and oxynitrides, the interface's own dipole and the other properties are unchecked.", "properties": {"barrier for holes": {"bar": "missed, with an error in a change of 0.63 eV, where 0.5 was allowed and predicting no change gives 1.03", "least_change_taken_as_resolved": "0.65 eV"}}, "failed": {"barrier for electrons": "an error in a change of 1.63 eV, against a bar of 0.50 and 1.60 for predicting no change"}}, "known_limit": "Against 12 measured cases on GaN and SiC, ten of this method's conduction edges were within about 0.8 eV, as often high as low. MgO's was about 3 eV too low, and that of an oxide of Al and Ti 1.5 eV too high. So a change in the barrier for electrons between insulators was no better than predicting none.", "caveats": ["By our own rule, a cell is partly crystallised if its cations' strongest Bragg peak is over half a perfect crystal's. Glassy ones have 0.15 to 0.4 of it, and some lie between.", "The hybrid's gaps of these glasses can miss those of real films by about 2 eV either way. Silica's is 9.9 eV against a measured 8.9 (Afanas'ev and Stesmans, 2000), and MgO's barriers on GaN are 2.3 eV for holes and 0.1 for electrons, against a measured 1.2 and 2.8 (Supardan and colleagues, 2019)."], "why_null": "On GaN, this method put the conduction edge about 3 eV too low for MgO, and 1.5 eV too high for an oxide of Al and Ti, so it gives no barrier for electrons for insulators like those.", "against_photoemission": "This very pair wasn't compared. In the check's MgO on GaN, the insulator's conduction edge over the channel's valence edge is 2.91 eV below one group's measured value, and the barrier for holes is 1.12 eV above one group's measured value. This design may miss by another amount.", "quench_ps": 13.8, "partly_crystallised": false, "strongest_bragg_peak_of_the_cations": 0.241, "barriers_ev": {"electrons": null, "holes": 0.808}, "r2scan_gap_at_one_k_point_ev": 1.534, "largest_force_left_ev_angstrom": 0.101, "structure_from_learned_potential": {"lattice_angstrom": [[9.567, 5.524, 0.0], [-9.567, 5.524, 0.0], [0.0, 0.0, 46.022]], "sites_fractional": [["Ga", 0.9938, 0.4934, 0.609], ["Ga", 0.1672, 0.8318, 0.6092], ["Ga", 0.9979, 0.9941, 0.6102], ["Ga", 0.1666, 0.3299, 0.6109], ["Ga", 0.3379, 0.6689, 0.6106], ["Ga", 0.3299, 0.1636, 0.61], ["Ga", 0.4979, 0.4954, 0.6091], ["Ga", 0.6655, 0.83, 0.607], ["Ga", 0.4989, 0.0032, 0.6081], ["Ga", 0.6689, 0.3321, 0.6102], ["Ga", 0.833, 0.6593, 0.6076], ["Ga", 0.8302, 0.1613, 0.6092], ["N", 0.1671, 0.6637, 0.5976], ["N", 0.3297, 0.9981, 0.5952], ["N", 0.1649, 0.1627, 0.5962], ["N", 0.3321, 0.5004, 0.5964], ["N", 0.4994, 0.8354, 0.5957], ["N", 0.4984, 0.3272, 0.5964], ["N", 0.6661, 0.6625, 0.5951], ["N", 0.8334, 0.9957, 0.5952], ["N", 0.6659, 0.1661, 0.5952], ["N", 0.831, 0.4941, 0.5941], ["N", 0.0004, 0.8288, 0.5957], ["N", 0.9997, 0.3293, 0.596], ["Ga", 0.1669, 0.6662, 0.5537], ["Ga", 0.3327, 0.0002, 0.5528], ["Ga", 0.1665, 0.1663, 0.5535], ["Ga", 0.3328, 0.4999, 0.5536], ["Ga", 0.4995, 0.8335, 0.5528], ["Ga", 0.5, 0.3322, 0.5535], ["Ga", 0.6666, 0.6657, 0.5527], ["Ga", 0.834, 1.0, 0.5529], ["Ga", 0.6671, 0.1673, 0.553], ["Ga", 0.8328, 0.4988, 0.5524], ["Ga", 0.0003, 0.8332, 0.5531], ["Ga", 0.0003, 0.3327, 0.5535], ["N", 0.0, 0.5, 0.5393], ["N", 0.1667, 0.8333, 0.5393], ["N", 0.0, 0.0, 0.5393], ["N", 0.1667, 0.3333, 0.5393], ["N", 0.3333, 0.6667, 0.5393], ["N", 0.3333, 0.1667, 0.5393], ["N", 0.5, 0.5, 0.5393], ["N", 0.6667, 0.8333, 0.5393], ["N", 0.5, 0.0, 0.5393], ["N", 0.6667, 0.3333, 0.5393], ["N", 0.8333, 0.6667, 0.5393], ["N", 0.8333, 0.1667, 0.5393], ["Ga", 0.0, 0.5, 0.4968], ["Ga", 0.1667, 0.8333, 0.4968], ["Ga", 0.0, 0.0, 0.4968], ["Ga", 0.1667, 0.3333, 0.4968], ["Ga", 0.3333, 0.6667, 0.4968], ["Ga", 0.3333, 0.1667, 0.4968], ["Ga", 0.5, 0.5, 0.4968], ["Ga", 0.6667, 0.8333, 0.4968], ["Ga", 0.5, 0.0, 0.4968], ["Ga", 0.6667, 0.3333, 0.4968], ["Ga", 0.8333, 0.6667, 0.4968], ["Ga", 0.8333, 0.1667, 0.4968], ["N", 0.1667, 0.6667, 0.4829], ["N", 0.3333, 1.0, 0.4829], ["N", 0.1667, 0.1667, 0.4829], ["N", 0.3333, 0.5, 0.4829], ["N", 0.5, 0.8333, 0.4829], ["N", 0.5, 0.3333, 0.4829], ["N", 0.6667, 0.6667, 0.4829], ["N", 0.8333, 1.0, 0.4829], ["N", 0.6667, 0.1667, 0.4829], ["N", 0.8333, 0.5, 0.4829], ["N", 0.0, 0.8333, 0.4829], ["N", 1.0, 0.3333, 0.4829], ["Ga", 0.1667, 0.6667, 0.4404], ["Ga", 0.3333, 1.0, 0.4404], ["Ga", 0.1667, 0.1667, 0.4404], ["Ga", 0.3333, 0.5, 0.4404], ["Ga", 0.5, 0.8333, 0.4404], ["Ga", 0.5, 0.3333, 0.4404], ["Ga", 0.6667, 0.6667, 0.4404], ["Ga", 0.8333, 1.0, 0.4404], ["Ga", 0.6667, 0.1667, 0.4404], ["Ga", 0.8333, 0.5, 0.4404], ["Ga", 0.0, 0.8333, 0.4404], ["Ga", 1.0, 0.3333, 0.4404], ["N", 0.0, 0.5, 0.4265], ["N", 0.1667, 0.8333, 0.4265], ["N", 0.0, 0.0, 0.4265], ["N", 0.1667, 0.3333, 0.4265], ["N", 0.3333, 0.6667, 0.4265], ["N", 0.3333, 0.1667, 0.4265], ["N", 0.5, 0.5, 0.4265], ["N", 0.6667, 0.8333, 0.4265], ["N", 0.5, 0.0, 0.4265], ["N", 0.6667, 0.3333, 0.4265], ["N", 0.8333, 0.6667, 0.4265], ["N", 0.8333, 0.1667, 0.4265], ["Ga", 0.0, 0.5, 0.3839], ["Ga", 0.1667, 0.8333, 0.3839], ["Ga", 0.0, 0.0, 0.3839], ["Ga", 0.1667, 0.3333, 0.3839], ["Ga", 0.3333, 0.6667, 0.3839], ["Ga", 0.3333, 0.1667, 0.3839], ["Ga", 0.5, 0.5, 0.3839], ["Ga", 0.6667, 0.8333, 0.3839], ["Ga", 0.5, 0.0, 0.3839], ["Ga", 0.6667, 0.3333, 0.3839], ["Ga", 0.8333, 0.6667, 0.3839], ["Ga", 0.8333, 0.1667, 0.3839], ["N", 0.1667, 0.6667, 0.37], ["N", 0.3333, 1.0, 0.37], ["N", 0.1667, 0.1667, 0.37], ["N", 0.3333, 0.5, 0.37], ["N", 0.5, 0.8333, 0.37], ["N", 0.5, 0.3333, 0.37], ["N", 0.6667, 0.6667, 0.37], ["N", 0.8333, 1.0, 0.37], ["N", 0.6667, 0.1667, 0.37], ["N", 0.8333, 0.5, 0.37], ["N", 0.0, 0.8333, 0.37], ["N", 1.0, 0.3333, 0.37], ["H", 0.3333, 1.0, 0.3479], ["H", 0.1667, 0.1667, 0.3479], ["H", 0.3333, 0.5, 0.3479], ["H", 0.5, 0.8333, 0.3479], ["H", 0.6667, 0.6667, 0.3479], ["H", 0.6667, 0.1667, 0.3479], ["H", 0.8333, 0.5, 0.3479], ["H", 0.0, 0.8333, 0.3479], ["H", 1.0, 0.3333, 0.3479], ["Ga", 0.0017, 0.4965, 0.9995], ["Ga", 0.1642, 0.8276, 0.9984], ["Ga", 0.0056, 0.0051, 0.0034], ["Ga", 0.1673, 0.3356, 0.0025], ["Ga", 0.3366, 0.6681, 0.0024], ["Ga", 0.3312, 0.1661, 0.9998], ["Ga", 0.5018, 0.5036, 0.9991], ["Ga", 0.6664, 0.8339, 0.0028], ["Ga", 0.4992, 0.0012, 0.0003], ["Ga", 0.6743, 0.3335, 0.9986], ["Ga", 0.8389, 0.6759, 0.9976], ["Ga", 0.8336, 0.1646, 0.0029], ["N", 0.1667, 0.6637, 0.0136], ["N", 0.3281, 0.9975, 0.013], ["N", 0.1715, 0.1707, 0.0159], ["N", 0.3362, 0.5009, 0.0148], ["N", 0.5012, 0.8371, 0.0151], ["N", 0.5043, 0.3343, 0.0108], ["N", 0.6707, 0.6667, 0.0139], ["N", 0.8344, 0.9982, 0.0151], ["N", 0.665, 0.1669, 0.0147], ["N", 0.8367, 0.5056, 0.0117], ["N", 0.0038, 0.8355, 0.014], ["N", 0.0004, 0.3332, 0.0157], ["Ga", 0.1663, 0.6662, 0.0564], ["Ga", 0.3319, 0.9992, 0.0559], ["Ga", 0.1679, 0.1674, 0.0575], ["Ga", 0.3341, 0.5001, 0.057], ["Ga", 0.5002, 0.8344, 0.0572], ["Ga", 0.5009, 0.3336, 0.0555], ["Ga", 0.6678, 0.6661, 0.0564], ["Ga", 0.8334, 0.9998, 0.0574], ["Ga", 0.6659, 0.1668, 0.0568], ["Ga", 0.8339, 0.5012, 0.0555], ["Ga", 0.0006, 0.8327, 0.0564], ["Ga", 0.0004, 0.3339, 0.0573], ["N", 0.0, 0.5, 0.0703], ["N", 0.1667, 0.8333, 0.0703], ["N", 0.0, 0.0, 0.0703], ["N", 0.1667, 0.3333, 0.0703], ["N", 0.3333, 0.6667, 0.0703], ["N", 0.3333, 0.1667, 0.0703], ["N", 0.5, 0.5, 0.0703], ["N", 0.6667, 0.8333, 0.0703], ["N", 0.5, 0.0, 0.0703], ["N", 0.6667, 0.3333, 0.0703], ["N", 0.8333, 0.6667, 0.0703], ["N", 0.8333, 0.1667, 0.0703], ["Ga", 0.0, 0.5, 0.1129], ["Ga", 0.1667, 0.8333, 0.1129], ["Ga", 0.0, 0.0, 0.1129], ["Ga", 0.1667, 0.3333, 0.1129], ["Ga", 0.3333, 0.6667, 0.1129], ["Ga", 0.3333, 0.1667, 0.1129], ["Ga", 0.5, 0.5, 0.1129], ["Ga", 0.6667, 0.8333, 0.1129], ["Ga", 0.5, 0.0, 0.1129], ["Ga", 0.6667, 0.3333, 0.1129], ["Ga", 0.8333, 0.6667, 0.1129], ["Ga", 0.8333, 0.1667, 0.1129], ["N", 0.1667, 0.6667, 0.1268], ["N", 0.3333, 1.0, 0.1268], ["N", 0.1667, 0.1667, 0.1268], ["N", 0.3333, 0.5, 0.1268], ["N", 0.5, 0.8333, 0.1268], ["N", 0.5, 0.3333, 0.1268], ["N", 0.6667, 0.6667, 0.1268], ["N", 0.8333, 1.0, 0.1268], ["N", 0.6667, 0.1667, 0.1268], ["N", 0.8333, 0.5, 0.1268], ["N", 0.0, 0.8333, 0.1268], ["N", 1.0, 0.3333, 0.1268], ["Ga", 0.1667, 0.6667, 0.1693], ["Ga", 0.3333, 1.0, 0.1693], ["Ga", 0.1667, 0.1667, 0.1693], ["Ga", 0.3333, 0.5, 0.1693], ["Ga", 0.5, 0.8333, 0.1693], ["Ga", 0.5, 0.3333, 0.1693], ["Ga", 0.6667, 0.6667, 0.1693], ["Ga", 0.8333, 1.0, 0.1693], ["Ga", 0.6667, 0.1667, 0.1693], ["Ga", 0.8333, 0.5, 0.1693], ["Ga", 0.0, 0.8333, 0.1693], ["Ga", 1.0, 0.3333, 0.1693], ["N", 0.0, 0.5, 0.1832], ["N", 0.1667, 0.8333, 0.1832], ["N", 0.0, 0.0, 0.1832], ["N", 0.1667, 0.3333, 0.1832], ["N", 0.3333, 0.6667, 0.1832], ["N", 0.3333, 0.1667, 0.1832], ["N", 0.5, 0.5, 0.1832], ["N", 0.6667, 0.8333, 0.1832], ["N", 0.5, 0.0, 0.1832], ["N", 0.6667, 0.3333, 0.1832], ["N", 0.8333, 0.6667, 0.1832], ["N", 0.8333, 0.1667, 0.1832], ["Ga", 0.0, 0.5, 0.2257], ["Ga", 0.1667, 0.8333, 0.2257], ["Ga", 0.0, 0.0, 0.2257], ["Ga", 0.1667, 0.3333, 0.2257], ["Ga", 0.3333, 0.6667, 0.2257], ["Ga", 0.3333, 0.1667, 0.2257], ["Ga", 0.5, 0.5, 0.2257], ["Ga", 0.6667, 0.8333, 0.2257], ["Ga", 0.5, 0.0, 0.2257], ["Ga", 0.6667, 0.3333, 0.2257], ["Ga", 0.8333, 0.6667, 0.2257], ["Ga", 0.8333, 0.1667, 0.2257], ["N", 0.1667, 0.6667, 0.2396], ["N", 0.3333, 1.0, 0.2396], ["N", 0.1667, 0.1667, 0.2396], ["N", 0.3333, 0.5, 0.2396], ["N", 0.5, 0.8333, 0.2396], ["N", 0.5, 0.3333, 0.2396], ["N", 0.6667, 0.6667, 0.2396], ["N", 0.8333, 1.0, 0.2396], ["N", 0.6667, 0.1667, 0.2396], ["N", 0.8333, 0.5, 0.2396], ["N", 0.0, 0.8333, 0.2396], ["N", 1.0, 0.3333, 0.2396], ["H", 0.3333, 1.0, 0.2618], ["H", 0.1667, 0.1667, 0.2618], ["H", 0.3333, 0.5, 0.2618], ["H", 0.5, 0.8333, 0.2618], ["H", 0.6667, 0.6667, 0.2618], ["H", 0.6667, 0.1667, 0.2618], ["H", 0.8333, 0.5, 0.2618], ["H", 0.0, 0.8333, 0.2618], ["H", 1.0, 0.3333, 0.2618], ["Mg", 0.5196, 0.354, 0.6726], ["O", 0.9591, 0.1464, 0.6917], ["Si", 0.5058, 0.6843, 0.9495], ["O", 0.1558, 0.8624, 0.7613], ["O", 0.9182, 0.3984, 0.8139], ["Si", 0.8421, 0.3088, 0.9483], ["O", 0.5268, 0.8637, 0.8105], ["O", 0.3628, 0.6801, 0.9623], ["Mg", 0.6199, 0.6115, 0.7247], ["O", 0.6006, 0.2681, 0.7974], ["Mg", 0.8435, 0.896, 0.9428], ["Si", 0.2681, 0.5267, 0.8735], ["O", 0.903, 0.962, 0.7466], ["Si", 0.159, 0.1746, 0.9489], ["O", 0.5675, 0.4897, 0.7616], ["Mg", 0.7646, 0.5164, 0.8952], ["Si", 0.4573, 0.2004, 0.8167], ["O", 0.0841, 0.263, 0.8001], ["O", 0.362, 0.2761, 0.8161], ["O", 0.3552, 0.0345, 0.8129], ["O", 0.1818, 0.1574, 0.7149], ["O", 0.4651, 0.9612, 0.8617], ["Si", 0.896, 0.8451, 0.724], ["Mg", 0.2215, 0.0063, 0.7314], ["O", 0.3627, 0.815, 0.7468], ["Mg", 0.2855, 0.3677, 0.7931], ["O", 0.1344, 0.4714, 0.8523], ["Si", 0.5179, 0.7746, 0.6705], ["O", 0.1631, 0.3157, 0.9628], ["O", 0.8262, 0.1695, 0.9638], ["Mg", 0.9947, 0.3174, 0.6712], ["O", 0.3497, 0.436, 0.8755], ["Mg", 0.9878, 0.8053, 0.671], ["O", 0.6522, 0.82, 0.9624], ["O", 0.2443, 0.364, 0.7491], ["Si", 0.0087, 0.7644, 0.9363], ["Si", 0.4707, 0.987, 0.9275], ["O", 0.9675, 0.622, 0.6909], ["O", 0.5849, 0.7261, 0.7555], ["O", 0.6835, 0.3407, 0.6512], ["Mg", 0.8373, 0.885, 0.7866], ["O", 0.6742, 0.8557, 0.8602], ["O", 0.3395, 0.8427, 0.9144], ["O", 0.8732, 0.7373, 0.9579], ["O", 0.7185, 0.6724, 0.8903], ["O", 0.7963, 0.8113, 0.6947], ["O", 0.0006, 0.154, 0.8536], ["O", 0.8536, 0.5249, 0.8581], ["O", 0.4271, 0.5704, 0.7977], ["O", 0.6934, 0.7043, 0.805], ["Mg", 0.6668, 0.1448, 0.6722], ["Mg", 0.9139, 0.2683, 0.7865], ["Si", 0.2078, 0.7525, 0.763], ["O", 0.9306, 0.2802, 0.7426], ["O", 0.9896, 0.9725, 0.6499], ["Mg", 0.9835, 0.7156, 0.8697], ["O", 0.1656, 0.4833, 0.6931], ["O", 0.5717, 0.9214, 0.6865], ["Mg", 0.3584, 0.8625, 0.8269], ["O", 0.192, 0.8537, 0.6517], ["Si", 0.5766, 0.6164, 0.7804], ["Mg", 0.1378, 0.6254, 0.6747], ["Mg", 0.0838, 0.5872, 0.827], ["O", 0.45, 0.1064, 0.911], ["O", 0.3866, 0.2104, 0.7466], ["Si", 0.3171, 0.2901, 0.7298], ["Mg", 0.2119, 0.6692, 0.9337], ["Mg", 0.5211, 0.5363, 0.9002], ["O", 0.4971, 0.488, 0.6484], ["O", 0.1287, 0.1955, 0.9158], ["O", 0.7023, 0.3241, 0.957], ["O", 0.9719, 0.4857, 0.6489], ["Mg", 0.7431, 0.3798, 0.8301], ["Mg", 0.5854, 0.3266, 0.7591], ["Si", 0.9945, 0.1184, 0.8191], ["Mg", 0.1363, 0.4585, 0.7342], ["O", 0.8856, 0.2918, 0.9154], ["O", 0.3483, 0.9976, 0.6982], ["Mg", 0.0603, 0.0402, 0.8861], ["O", 0.9325, 0.8604, 0.862], ["O", 0.0702, 0.9058, 0.9179], ["Mg", 0.0065, 0.1489, 0.7312], ["Mg", 0.3623, 0.2745, 0.8619], ["O", 0.1699, 0.3201, 0.6505], ["Mg", 0.4855, 0.9585, 0.7201], ["O", 0.0969, 0.6029, 0.7474], ["O", 0.3848, 0.6754, 0.8599], ["O", 0.5057, 0.6938, 0.9153], ["O", 0.235, 0.7082, 0.7957], ["O", 0.4793, 0.032, 0.6479], ["Si", 0.3328, 0.0022, 0.6636], ["Mg", 0.6745, 0.6472, 0.6669], ["Si", 0.8296, 0.492, 0.6717], ["O", 0.0212, 0.0375, 0.9635], ["Mg", 0.5008, 0.2647, 0.9359], ["O", 0.5711, 0.3955, 0.9056], ["Si", 0.7891, 0.8298, 0.8776], ["O", 0.7537, 0.1784, 0.8606], ["O", 0.2081, 0.5299, 0.9064], ["Mg", 0.4964, 0.8296, 0.8865], ["O", 0.7785, 0.3995, 0.7448], ["O", 0.8114, 0.1415, 0.6483], ["O", 0.6536, 0.145, 0.7206], ["O", 0.0215, 0.9944, 0.8086], ["O", 0.3202, 0.1412, 0.653], ["O", 0.987, 0.4508, 0.9599], ["Mg", 0.1625, 0.9665, 0.829], ["Mg", 0.4435, 0.7538, 0.7772], ["Mg", 0.7945, 0.1016, 0.8966], ["O", 0.6108, 0.9989, 0.9139], ["O", 0.1247, 0.7629, 0.9595], ["O", 0.6502, 0.809, 0.6476], ["O", 0.8338, 0.0692, 0.8057], ["O", 0.6976, 0.4992, 0.691], ["O", 0.5106, 0.6538, 0.6913], ["Mg", 0.6691, 0.0087, 0.8344], ["O", 0.3085, 0.1837, 0.9588], ["Mg", 0.5744, 0.1503, 0.8757], ["O", 0.962, 0.6387, 0.913], ["Mg", 0.1225, 0.1432, 0.6733], ["Si", 0.7991, 0.2893, 0.7259], ["Mg", 0.29, 0.9443, 0.8816], ["Mg", 0.0907, 0.3545, 0.9251], ["Mg", 0.9499, 0.311, 0.8499], ["O", 0.8456, 0.9548, 0.9033], ["O", 0.8364, 0.6389, 0.6477], ["O", 0.2317, 0.0748, 0.8663], ["Mg", 0.8238, 0.9825, 0.6706], ["Mg", 0.9227, 0.5972, 0.7341], ["O", 0.5044, 0.5413, 0.9598], ["O", 0.4114, 0.3876, 0.7032], ["O", 0.3638, 0.6974, 0.6525], ["O", 0.8409, 0.3489, 0.6921], ["Mg", 0.5365, 0.7119, 0.8313], ["O", 0.4735, 0.0133, 0.9618], ["O", 0.5342, 0.2602, 0.8491], ["O", 0.1584, 0.7913, 0.848], ["O", 0.046, 0.891, 0.7091], ["Mg", 0.332, 0.4788, 0.6755], ["O", 0.8257, 0.6988, 0.7415]]}, "structure_after_r2scan": {"lattice_angstrom": [[9.567, 5.524, 0.0], [-9.567, 5.524, 0.0], [0.0, 0.0, 46.022]], "sites_fractional": [["Ga", 0.9935, 0.495, 0.6092], ["Ga", 0.1671, 0.8333, 0.6093], ["Ga", 0.9977, 0.9957, 0.6102], ["Ga", 0.1661, 0.3312, 0.6109], ["Ga", 0.3374, 0.6704, 0.6105], ["Ga", 0.3292, 0.1648, 0.6101], ["Ga", 0.4975, 0.4969, 0.609], ["Ga", 0.6648, 0.8316, 0.607], ["Ga", 0.4984, 0.005, 0.6082], ["Ga", 0.6683, 0.3334, 0.6103], ["Ga", 0.8327, 0.6608, 0.6077], ["Ga", 0.8292, 0.1625, 0.6093], ["N", 0.1669, 0.6652, 0.5974], ["N", 0.3292, 0.9995, 0.595], ["N", 0.1647, 0.1642, 0.5961], ["N", 0.3316, 0.5017, 0.5962], ["N", 0.499, 0.8372, 0.5955], ["N", 0.4978, 0.3283, 0.5963], ["N", 0.666, 0.6643, 0.595], ["N", 0.8329, 0.9971, 0.5951], ["N", 0.6651, 0.1675, 0.5951], ["N", 0.8306, 0.4955, 0.594], ["N", 0.0004, 0.8302, 0.5956], ["N", 0.999, 0.3307, 0.5961], ["Ga", 0.1668, 0.6664, 0.5539], ["Ga", 0.3326, 0.0004, 0.5529], ["Ga", 0.1665, 0.1665, 0.5537], ["Ga", 0.3326, 0.5, 0.5537], ["Ga", 0.4995, 0.8339, 0.553], ["Ga", 0.4999, 0.3322, 0.5537], ["Ga", 0.6666, 0.666, 0.5529], ["Ga", 0.834, 0.0002, 0.5531], ["Ga", 0.6669, 0.1675, 0.5531], ["Ga", 0.8327, 0.4989, 0.5526], ["Ga", 0.0003, 0.8334, 0.5533], ["Ga", 0.0002, 0.3328, 0.5537], ["N", 0.0, 0.5, 0.5393], ["N", 0.1667, 0.8333, 0.5393], ["N", 0.0, 0.0, 0.5393], ["N", 0.1667, 0.3333, 0.5393], ["N", 0.3333, 0.6667, 0.5393], ["N", 0.3333, 0.1667, 0.5393], ["N", 0.5, 0.5, 0.5393], ["N", 0.6667, 0.8333, 0.5393], ["N", 0.5, 0.0, 0.5393], ["N", 0.6667, 0.3333, 0.5393], ["N", 0.8333, 0.6667, 0.5393], ["N", 0.8333, 0.1667, 0.5393], ["Ga", 0.0, 0.5, 0.4968], ["Ga", 0.1667, 0.8333, 0.4968], ["Ga", 0.0, 0.0, 0.4968], ["Ga", 0.1667, 0.3333, 0.4968], ["Ga", 0.3333, 0.6667, 0.4968], ["Ga", 0.3333, 0.1667, 0.4968], ["Ga", 0.5, 0.5, 0.4968], ["Ga", 0.6667, 0.8333, 0.4968], ["Ga", 0.5, 0.0, 0.4968], ["Ga", 0.6667, 0.3333, 0.4968], ["Ga", 0.8333, 0.6667, 0.4968], ["Ga", 0.8333, 0.1667, 0.4968], ["N", 0.1667, 0.6667, 0.4829], ["N", 0.3333, 1.0, 0.4829], ["N", 0.1667, 0.1667, 0.4829], ["N", 0.3333, 0.5, 0.4829], ["N", 0.5, 0.8333, 0.4829], ["N", 0.5, 0.3333, 0.4829], ["N", 0.6667, 0.6667, 0.4829], ["N", 0.8333, 1.0, 0.4829], ["N", 0.6667, 0.1667, 0.4829], ["N", 0.8333, 0.5, 0.4829], ["N", 0.0, 0.8333, 0.4829], ["N", 1.0, 0.3333, 0.4829], ["Ga", 0.1667, 0.6667, 0.4404], ["Ga", 0.3333, 1.0, 0.4404], ["Ga", 0.1667, 0.1667, 0.4404], ["Ga", 0.3333, 0.5, 0.4404], ["Ga", 0.5, 0.8333, 0.4404], ["Ga", 0.5, 0.3333, 0.4404], ["Ga", 0.6667, 0.6667, 0.4404], ["Ga", 0.8333, 1.0, 0.4404], ["Ga", 0.6667, 0.1667, 0.4404], ["Ga", 0.8333, 0.5, 0.4404], ["Ga", 0.0, 0.8333, 0.4404], ["Ga", 1.0, 0.3333, 0.4404], ["N", 0.0, 0.5, 0.4265], ["N", 0.1667, 0.8333, 0.4265], ["N", 0.0, 0.0, 0.4265], ["N", 0.1667, 0.3333, 0.4265], ["N", 0.3333, 0.6667, 0.4265], ["N", 0.3333, 0.1667, 0.4265], ["N", 0.5, 0.5, 0.4265], ["N", 0.6667, 0.8333, 0.4265], ["N", 0.5, 0.0, 0.4265], ["N", 0.6667, 0.3333, 0.4265], ["N", 0.8333, 0.6667, 0.4265], ["N", 0.8333, 0.1667, 0.4265], ["Ga", 0.0, 0.5, 0.3839], ["Ga", 0.1667, 0.8333, 0.3839], ["Ga", 0.0, 0.0, 0.3839], ["Ga", 0.1667, 0.3333, 0.3839], ["Ga", 0.3333, 0.6667, 0.3839], ["Ga", 0.3333, 0.1667, 0.3839], ["Ga", 0.5, 0.5, 0.3839], ["Ga", 0.6667, 0.8333, 0.3839], ["Ga", 0.5, 0.0, 0.3839], ["Ga", 0.6667, 0.3333, 0.3839], ["Ga", 0.8333, 0.6667, 0.3839], ["Ga", 0.8333, 0.1667, 0.3839], ["N", 0.1667, 0.6667, 0.37], ["N", 0.3333, 1.0, 0.37], ["N", 0.1667, 0.1667, 0.37], ["N", 0.3333, 0.5, 0.37], ["N", 0.5, 0.8333, 0.37], ["N", 0.5, 0.3333, 0.37], ["N", 0.6667, 0.6667, 0.37], ["N", 0.8333, 1.0, 0.37], ["N", 0.6667, 0.1667, 0.37], ["N", 0.8333, 0.5, 0.37], ["N", 0.0, 0.8333, 0.37], ["N", 1.0, 0.3333, 0.37], ["H", 0.3333, 1.0, 0.3479], ["H", 0.1667, 0.1667, 0.3479], ["H", 0.3333, 0.5, 0.3479], ["H", 0.5, 0.8333, 0.3479], ["H", 0.6667, 0.6667, 0.3479], ["H", 0.6667, 0.1667, 0.3479], ["H", 0.8333, 0.5, 0.3479], ["H", 0.0, 0.8333, 0.3479], ["H", 1.0, 0.3333, 0.3479], ["Ga", 0.0019, 0.498, 0.9997], ["Ga", 0.1644, 0.8289, 0.9983], ["Ga", 0.0049, 0.0059, 0.0031], ["Ga", 0.1671, 0.3367, 0.0023], ["Ga", 0.3373, 0.6697, 0.0015], ["Ga", 0.3306, 0.1666, 0.9994], ["Ga", 0.5015, 0.5051, 0.9989], ["Ga", 0.6677, 0.835, 0.0016], ["Ga", 0.4992, 0.0022, 0.9997], ["Ga", 0.6741, 0.3342, 0.9984], ["Ga", 0.8377, 0.6745, 0.9981], ["Ga", 0.8336, 0.1656, 0.0025], ["N", 0.1678, 0.6654, 0.0135], ["N", 0.3283, 0.9987, 0.013], ["N", 0.1715, 0.1718, 0.0158], ["N", 0.336, 0.5024, 0.0147], ["N", 0.5024, 0.8384, 0.0147], ["N", 0.504, 0.3353, 0.0108], ["N", 0.6703, 0.6678, 0.0139], ["N", 0.834, 0.9992, 0.0149], ["N", 0.665, 0.1675, 0.0146], ["N", 0.8364, 0.5053, 0.0123], ["N", 0.0037, 0.8364, 0.014], ["N", 0.0005, 0.3339, 0.0157], ["Ga", 0.1666, 0.6664, 0.0561], ["Ga", 0.332, 0.9994, 0.0557], ["Ga", 0.1679, 0.1676, 0.0573], ["Ga", 0.334, 0.5003, 0.0567], ["Ga", 0.5005, 0.8346, 0.0567], ["Ga", 0.5009, 0.3338, 0.0551], ["Ga", 0.6677, 0.6665, 0.0561], ["Ga", 0.8331, 0.9997, 0.0571], ["Ga", 0.6657, 0.1667, 0.0565], ["Ga", 0.8337, 0.5011, 0.0555], ["Ga", 0.0006, 0.833, 0.0562], ["Ga", 0.0003, 0.3339, 0.0571], ["N", 0.0, 0.5, 0.0703], ["N", 0.1667, 0.8333, 0.0703], ["N", 0.0, 0.0, 0.0703], ["N", 0.1667, 0.3333, 0.0703], ["N", 0.3333, 0.6667, 0.0703], ["N", 0.3333, 0.1667, 0.0703], ["N", 0.5, 0.5, 0.0703], ["N", 0.6667, 0.8333, 0.0703], ["N", 0.5, 0.0, 0.0703], ["N", 0.6667, 0.3333, 0.0703], ["N", 0.8333, 0.6667, 0.0703], ["N", 0.8333, 0.1667, 0.0703], ["Ga", 0.0, 0.5, 0.1129], ["Ga", 0.1667, 0.8333, 0.1129], ["Ga", 0.0, 0.0, 0.1129], ["Ga", 0.1667, 0.3333, 0.1129], ["Ga", 0.3333, 0.6667, 0.1129], ["Ga", 0.3333, 0.1667, 0.1129], ["Ga", 0.5, 0.5, 0.1129], ["Ga", 0.6667, 0.8333, 0.1129], ["Ga", 0.5, 0.0, 0.1129], ["Ga", 0.6667, 0.3333, 0.1129], ["Ga", 0.8333, 0.6667, 0.1129], ["Ga", 0.8333, 0.1667, 0.1129], ["N", 0.1667, 0.6667, 0.1268], ["N", 0.3333, 1.0, 0.1268], ["N", 0.1667, 0.1667, 0.1268], ["N", 0.3333, 0.5, 0.1268], ["N", 0.5, 0.8333, 0.1268], ["N", 0.5, 0.3333, 0.1268], ["N", 0.6667, 0.6667, 0.1268], ["N", 0.8333, 1.0, 0.1268], ["N", 0.6667, 0.1667, 0.1268], ["N", 0.8333, 0.5, 0.1268], ["N", 0.0, 0.8333, 0.1268], ["N", 1.0, 0.3333, 0.1268], ["Ga", 0.1667, 0.6667, 0.1693], ["Ga", 0.3333, 1.0, 0.1693], ["Ga", 0.1667, 0.1667, 0.1693], ["Ga", 0.3333, 0.5, 0.1693], ["Ga", 0.5, 0.8333, 0.1693], ["Ga", 0.5, 0.3333, 0.1693], ["Ga", 0.6667, 0.6667, 0.1693], ["Ga", 0.8333, 1.0, 0.1693], ["Ga", 0.6667, 0.1667, 0.1693], ["Ga", 0.8333, 0.5, 0.1693], ["Ga", 0.0, 0.8333, 0.1693], ["Ga", 1.0, 0.3333, 0.1693], ["N", 0.0, 0.5, 0.1832], ["N", 0.1667, 0.8333, 0.1832], ["N", 0.0, 0.0, 0.1832], ["N", 0.1667, 0.3333, 0.1832], ["N", 0.3333, 0.6667, 0.1832], ["N", 0.3333, 0.1667, 0.1832], ["N", 0.5, 0.5, 0.1832], ["N", 0.6667, 0.8333, 0.1832], ["N", 0.5, 0.0, 0.1832], ["N", 0.6667, 0.3333, 0.1832], ["N", 0.8333, 0.6667, 0.1832], ["N", 0.8333, 0.1667, 0.1832], ["Ga", 0.0, 0.5, 0.2257], ["Ga", 0.1667, 0.8333, 0.2257], ["Ga", 0.0, 0.0, 0.2257], ["Ga", 0.1667, 0.3333, 0.2257], ["Ga", 0.3333, 0.6667, 0.2257], ["Ga", 0.3333, 0.1667, 0.2257], ["Ga", 0.5, 0.5, 0.2257], ["Ga", 0.6667, 0.8333, 0.2257], ["Ga", 0.5, 0.0, 0.2257], ["Ga", 0.6667, 0.3333, 0.2257], ["Ga", 0.8333, 0.6667, 0.2257], ["Ga", 0.8333, 0.1667, 0.2257], ["N", 0.1667, 0.6667, 0.2396], ["N", 0.3333, 1.0, 0.2396], ["N", 0.1667, 0.1667, 0.2396], ["N", 0.3333, 0.5, 0.2396], ["N", 0.5, 0.8333, 0.2396], ["N", 0.5, 0.3333, 0.2396], ["N", 0.6667, 0.6667, 0.2396], ["N", 0.8333, 1.0, 0.2396], ["N", 0.6667, 0.1667, 0.2396], ["N", 0.8333, 0.5, 0.2396], ["N", 0.0, 0.8333, 0.2396], ["N", 1.0, 0.3333, 0.2396], ["H", 0.3333, 1.0, 0.2618], ["H", 0.1667, 0.1667, 0.2618], ["H", 0.3333, 0.5, 0.2618], ["H", 0.5, 0.8333, 0.2618], ["H", 0.6667, 0.6667, 0.2618], ["H", 0.6667, 0.1667, 0.2618], ["H", 0.8333, 0.5, 0.2618], ["H", 0.0, 0.8333, 0.2618], ["H", 1.0, 0.3333, 0.2618], ["Mg", 0.5184, 0.3577, 0.6727], ["O", 0.9561, 0.1498, 0.6914], ["Si", 0.5074, 0.6867, 0.9487], ["O", 0.15, 0.8673, 0.7608], ["O", 0.9158, 0.4061, 0.814], ["Si", 0.8434, 0.3153, 0.9483], ["O", 0.5257, 0.872, 0.8096], ["O", 0.3652, 0.6851, 0.9616], ["Mg", 0.6188, 0.6226, 0.7245], ["O", 0.5979, 0.2757, 0.7969], ["Mg", 0.8547, 0.8925, 0.9397], ["Si", 0.2678, 0.5327, 0.8729], ["O", 0.8971, 0.9672, 0.7461], ["Si", 0.1573, 0.1776, 0.9489], ["O", 0.5643, 0.4982, 0.7609], ["Mg", 0.7693, 0.5232, 0.8957], ["Si", 0.4542, 0.2077, 0.816], ["O", 0.0822, 0.2717, 0.7985], ["O", 0.358, 0.2823, 0.8153], ["O", 0.3521, 0.0416, 0.8125], ["O", 0.1773, 0.1641, 0.7159], ["O", 0.469, 0.9697, 0.8608], ["Si", 0.8937, 0.8517, 0.7237], ["Mg", 0.2194, 0.0137, 0.7315], ["O", 0.358, 0.8212, 0.746], ["Mg", 0.2843, 0.3767, 0.7923], ["O", 0.1334, 0.4783, 0.852], ["Si", 0.5159, 0.7775, 0.6702], ["O", 0.1624, 0.3193, 0.9626], ["O", 0.8274, 0.1758, 0.9636], ["Mg", 0.9947, 0.3223, 0.6713], ["O", 0.3498, 0.4421, 0.8745], ["Mg", 0.9857, 0.8084, 0.6711], ["O", 0.6565, 0.8201, 0.9613], ["O", 0.2506, 0.3786, 0.7485], ["Si", 0.0044, 0.7608, 0.937], ["Si", 0.4687, 0.992, 0.9272], ["O", 0.9658, 0.6276, 0.6906], ["O", 0.5801, 0.7337, 0.7548], ["O", 0.6832, 0.3449, 0.6509], ["Mg", 0.8331, 0.8949, 0.7865], ["O", 0.6725, 0.8584, 0.8593], ["O", 0.3371, 0.8491, 0.9136], ["O", 0.8677, 0.7259, 0.9586], ["O", 0.7271, 0.6847, 0.8914], ["O", 0.7928, 0.8151, 0.6944], ["O", 0.0044, 0.165, 0.8525], ["O", 0.8517, 0.5334, 0.8578], ["O", 0.4244, 0.5787, 0.7973], ["O", 0.691, 0.7124, 0.8041], ["Mg", 0.6655, 0.1491, 0.6723], ["Mg", 0.9114, 0.2782, 0.7861], ["Si", 0.2039, 0.7589, 0.7625], ["O", 0.9282, 0.2867, 0.742], ["O", 0.9879, 0.9756, 0.6497], ["Mg", 0.9827, 0.7234, 0.8692], ["O", 0.1648, 0.4879, 0.6929], ["O", 0.5669, 0.9238, 0.686], ["Mg", 0.3581, 0.8713, 0.8258], ["O", 0.192, 0.8569, 0.6515], ["Si", 0.573, 0.6246, 0.7798], ["Mg", 0.135, 0.6292, 0.6754], ["Mg", 0.0837, 0.5948, 0.8267], ["O", 0.4521, 0.1139, 0.9107], ["O", 0.3867, 0.2179, 0.7461], ["Si", 0.316, 0.2974, 0.7297], ["Mg", 0.212, 0.6739, 0.9326], ["Mg", 0.526, 0.5441, 0.8982], ["O", 0.4964, 0.4911, 0.648], ["O", 0.1295, 0.1989, 0.9157], ["O", 0.7024, 0.3283, 0.9571], ["O", 0.9721, 0.4903, 0.6488], ["Mg", 0.7409, 0.3895, 0.8296], ["Mg", 0.5835, 0.3361, 0.7589], ["Si", 0.9943, 0.1287, 0.818], ["Mg", 0.139, 0.4674, 0.7342], ["O", 0.8862, 0.2994, 0.9154], ["O", 0.3466, 0.0036, 0.6979], ["Mg", 0.0569, 0.0488, 0.8849], ["O", 0.9337, 0.8693, 0.8609], ["O", 0.0423, 0.9013, 0.9199], ["Mg", 0.0006, 0.1539, 0.7312], ["Mg", 0.3545, 0.2778, 0.8606], ["O", 0.1675, 0.3219, 0.6504], ["Mg", 0.4843, 0.965, 0.7198], ["O", 0.0944, 0.6092, 0.7467], ["O", 0.3838, 0.682, 0.8596], ["O", 0.505, 0.6955, 0.9145], ["O", 0.2328, 0.7156, 0.7951], ["O", 0.4781, 0.0371, 0.6476], ["Si", 0.3313, 0.006, 0.6635], ["Mg", 0.6728, 0.6495, 0.6669], ["Si", 0.8284, 0.4957, 0.6717], ["O", 0.0196, 0.0419, 0.9636], ["Mg", 0.4999, 0.2724, 0.9353], ["O", 0.5763, 0.4052, 0.9057], ["Si", 0.7906, 0.8383, 0.8768], ["O", 0.7527, 0.1856, 0.861], ["O", 0.2094, 0.5335, 0.9061], ["Mg", 0.4972, 0.835, 0.8862], ["O", 0.7749, 0.4045, 0.7442], ["O", 0.8073, 0.1431, 0.6481], ["O", 0.6536, 0.1507, 0.7191], ["O", 0.02, 0.0039, 0.8075], ["O", 0.3163, 0.1427, 0.6525], ["O", 0.9867, 0.4569, 0.9602], ["Mg", 0.1569, 0.9715, 0.8284], ["Mg", 0.4386, 0.7603, 0.7766], ["Mg", 0.7901, 0.1086, 0.8971], ["O", 0.6079, 0.0002, 0.9143], ["O", 0.1277, 0.7698, 0.9593], ["O", 0.6486, 0.8119, 0.6473], ["O", 0.8324, 0.0794, 0.8056], ["O", 0.6964, 0.503, 0.6905], ["O", 0.5085, 0.6566, 0.6909], ["Mg", 0.6657, 0.0163, 0.8343], ["O", 0.3066, 0.1859, 0.9588], ["Mg", 0.5735, 0.1603, 0.875], ["O", 0.9697, 0.6411, 0.9129], ["Mg", 0.1201, 0.1449, 0.674], ["Si", 0.7974, 0.2954, 0.7254], ["Mg", 0.2932, 0.9491, 0.8796], ["Mg", 0.0914, 0.3577, 0.9243], ["Mg", 0.9479, 0.3188, 0.85], ["O", 0.8454, 0.9657, 0.9017], ["O", 0.8353, 0.642, 0.6474], ["O", 0.2282, 0.0776, 0.8663], ["Mg", 0.8217, 0.9858, 0.6704], ["Mg", 0.9196, 0.603, 0.734], ["O", 0.502, 0.5424, 0.9598], ["O", 0.4064, 0.3882, 0.702], ["O", 0.3634, 0.7003, 0.6518], ["O", 0.8414, 0.3561, 0.6917], ["Mg", 0.5339, 0.7197, 0.8304], ["O", 0.4699, 0.0167, 0.9616], ["O", 0.5299, 0.2673, 0.8485], ["O", 0.1583, 0.798, 0.8475], ["O", 0.0439, 0.8999, 0.7085], ["Mg", 0.3299, 0.4816, 0.6755], ["O", 0.8237, 0.7052, 0.741]]}, "definitions": "The barrier for holes is the channel's valence edge less the insulator's, and that for electrons is the insulator's conduction edge less the channel's. By our own rule, the glass's valence edge passes over one filled level for every 20 anions, which in oxides usually puts it 0.2 to 0.7 eV under the highest, and with nitrogen can put it further. Its conduction edge passes over up to as many empty levels that are spread over fewer than ten atoms.", "run_times": ["r²SCAN and HSE06 on the channel's crystal (4 atoms): 11 s on 16 vCPUs (Intel Xeon).", "melt, quench and vibrations of the glass with PET-MAD, 6 runs (124 atoms): 2,793 to 3,827 s each on 4 vCPUs (AMD EPYC).", "r²SCAN relaxation of the glass in the DFT code, 6 runs (124 atoms): 147 to 289 s each on 16 vCPUs (AMD EPYC, Intel Xeon).", "levels of the glass in the DFT code, once with HSE06 and twice with dielectric-dependent PBE0, 6 runs (124 atoms): 283 to 440 s each on 16 vCPUs (AMD EPYC, Intel Xeon).", "melt and quench of the insulator on the channel with PET-MAD, 10 runs (308 atoms): 787 to 2,483 s each on 16 vCPUs (AMD EPYC, Intel Xeon).", "r²SCAN relaxation of the stack in the DFT code, 10 runs (398 atoms): 310 to 1,416 s each on 16 vCPUs (AMD EPYC, Intel Xeon)."]}